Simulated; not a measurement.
{"formula": "Y6Mg23", "space_group": "Fm-3m", "property": "plasma frequency and Fermi velocity", "method": {"name": "r²SCAN", "program": "The DFT code and BoltzTraP2 26.3.1", "known_error": "In our tests on 28 metals, its plasma frequencies missed the measured ones by 13% in the median and were mostly too high, most of all in the magnets Fe and FeSn, at 1.7 and 2.6 times the measured."}, "notes": ["BoltzTraP2 interpolated the bands from 1330 irreducible k-points. The sums over the Fermi surface are at 300 K, without spin–orbit coupling. The plasma frequency is Drude's, unscreened. All electrons are taken to have one mean free path λ, which isn't calculated. Correlations that make electrons heavier are left out."], "structure": {"cell": {"a": 14.226}, "sites": [["Y", "24e", 0.3068, 0, 0], ["Mg", "4a", 0, 0, 0], ["Mg", "24d", 0, 0.25, 0.25], ["Mg", "32f", 0.1203, 0.1203, 0.1203], ["Mg", "32f", 0.3307, 0.3307, 0.3307]], "relaxed_in": "r²SCAN", "starting_structure": "a calculated one from the Alexandria database"}, "values": {"plasma_frequency_eV": 2.13, "rms_fermi_velocity_1e5_m_per_s": 2.64, "resistivity_times_mean_free_path_1e-16_ohm_m2": 32.1}, "ground_state": {"method": "r²SCAN", "program": "dft", "energy_above_hull_meV_per_atom": 13, "magnetic_order": "none"}, "notes_on_the_results": {"notes": ["On their own k-mesh, these sums have 0.62 states per eV and atom at the Fermi level."]}, "run_times": {"this_property": ["r²SCAN single point with band energies, 14 runs (29 atoms, 4×4×4 k-mesh): from 7 s (bands at 10 k-points) to 2.1 min (bands at 511 k-points) on 16 vCPUs, summing to 14 min.", "BoltzTraP2, band interpolation and Boltzmann transport, 7 runs (29 atoms, 14 bands): from 2 s (10 irreducible k-points) to 42 s (1,330 irreducible k-points) on 4 vCPUs, summing to 65 s.", "Together these used 3.8 vCPU-hours."]}}